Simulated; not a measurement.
{"formula": "Rb2HfF6", "space_group": "P-3m1", "property": "phonon spectrum", "method": {"name": "harmonic phonons by finite displacements in r²SCAN", "program": "The DFT code for the forces and phonopy 4.13 for the interpolation, with our own scripts for the force constants and sums", "known_error": "In our tests of r²SCAN on insulators without moments, the highest optical frequency at Γ, without any longitudinal shift, was typically 1.3% from the measured one (91 crystals) and the entropy at 298 K 1.2% (62), with nine in ten within about 6 and 4%, but one soft polar mode was 30% too low."}, "notes": ["The force constants are from frozen waves at 6 distinct wavevectors, on a superlattice that is at least 12 Å across.", "The LO–TO splitting is from Born charges and ε∞ found by perturbation theory with r²SCAN.", "The sums over the modes are given whether or not the crystal survives to each temperature, and leave out anharmonicity and thermal expansion.", "An instability between the calculated wavevectors could be missed, as could a weak one to a uniform strain.", "The Debye temperature is that of a Debye spectrum with the same mean frequency, and can lie far from the usual one, which rests on the sound waves.", "The dispersion's lines are in the reciprocal axes of the conventional cell, and run from Γ up to the wave that doubles the primitive cell. A point with * is interpolated, which is least sure for the lowest branches, and can make a real mode imaginary. At ζ = 0 the longitudinal modes have their shift for that direction.", "The values leave out spin–orbit coupling.", "The remaining notes are on the crystal's structure and ground state.", "The gap of a halide in r²SCAN is typically 25 to 35% too narrow, by our tests."], "structure": {"cell": {"a": 6.106, "c": 4.773}, "sites": [["Rb", "2d", "1/3", "2/3", 0.3032], ["Hf", "1a", 0, 0, 0], ["F", "6i", 0.1584, 0.8416, 0.7698]], "relaxed_in": "r²SCAN", "starting_structure": "a measured one from the Crystallography Open Database"}, "values": {"has_imaginary_modes": false, "highest_frequency_cm-1": 590, "optical_frequencies_at_gamma_cm-1": [47, 73, 76, 76, 79, 86, 86, 87, 87, 147, 147, 154, 156, 200, 200, 238, 238, 255, 475, 478, 478, 484, 484, 589], "frequencies_at_zone_boundary_cm-1": {"M": [40, 43, 61, 63, 65, 69, 75, 78, 88, 93, 99, 103, 140, 147, 154, 167, 207, 227, 237, 249, 252, 454, 479, 483, 503, 541, 588], "L": [51, 52, 53, 65, 73, 78, 83, 84, 87, 92, 96, 98, 100, 111, 155, 210, 212, 218, 239, 242, 260, 470, 476, 489, 495, 509, 586], "A": [53, 53, 66, 68, 68, 76, 76, 77, 84, 84, 86, 89, 105, 105, 143, 205, 205, 230, 236, 248, 248, 470, 470, 488, 488, 528, 590]}, "dispersion_cm-1": {"(ζ, 0, 0)": {"ζ = 0": [0, 0, 0, 47, 73, 76, 76, 79, 86, 86, 87, 119, 147, 147, 154, 155, 200, 238, 238, 238, 255, 475, 478, 484, 484, 546, 589], "ζ = 1/4*": [26, 27, 49, 57, 70, 73, 73, 78, 83, 91, 92, 113, 144, 149, 153, 161, 202, 234, 236, 245, 254, 462, 477, 485, 495, 544, 589], "ζ = 1/2": [40, 43, 61, 63, 65, 69, 75, 78, 88, 93, 99, 103, 140, 147, 154, 167, 207, 227, 237, 249, 252, 454, 479, 483, 503, 541, 588]}, "(ζ, ζ, 0)": {"ζ = 0": [0, 0, 0, 47, 73, 76, 76, 79, 86, 86, 87, 119, 147, 147, 154, 155, 200, 238, 238, 238, 255, 475, 478, 484, 484, 546, 589], "ζ = 1/3*": [45, 55, 55, 59, 67, 67, 75, 87, 87, 92, 92, 103, 147, 147, 147, 173, 213, 213, 245, 245, 251, 452, 480, 480, 524, 524, 588], "ζ = 1/2": [40, 43, 61, 63, 65, 69, 75, 78, 88, 93, 99, 103, 140, 147, 154, 167, 207, 227, 237, 249, 252, 454, 479, 483, 503, 541, 588]}, "(0, 0, ζ)": {"ζ = 0": [0, 0, 0, 47, 73, 76, 76, 86, 86, 87, 87, 97, 147, 147, 154, 200, 200, 213, 238, 238, 255, 478, 478, 484, 484, 540, 589], "ζ = 1/4": [31, 31, 46, 63, 68, 68, 75, 81, 81, 87, 87, 96, 131, 131, 149, 202, 202, 218, 243, 243, 250, 473, 473, 487, 487, 534, 590], "ζ = 1/2": [53, 53, 66, 68, 68, 76, 76, 77, 84, 84, 86, 89, 105, 105, 143, 205, 205, 230, 236, 248, 248, 470, 470, 488, 488, 528, 590]}}, "density_of_states": {"bin_width_cm-1": 40, "percent_of_modes": [2, 25, 20, 8, 4, 11, 9, 0, 0, 0, 0, 7, 9, 3, 4]}, "mean_frequency_cm-1": 210, "mean_frequency_by_element_cm-1": {"Rb": 77, "Hf": 156, "F": 264}, "debye_temperature_of_the_mean_frequency_K": 404, "widest_gap_cm-1": 192, "branch_groups": [{"branches": 21, "range_cm-1": [0, 260], "kinetic_energy_percent": {"F": 59, "Rb": 29, "Hf": 12}}, {"branches": 5, "range_cm-1": [452, 546], "kinetic_energy_percent": {"F": 91}}, {"branches": 1, "range_cm-1": [585, 590], "kinetic_energy_percent": {"F": 100}}], "zero_point_energy_meV_per_atom": 39.1, "vibrational_free_energy_meV_per_atom": {"50 K": 38, "100 K": 33, "200 K": 12, "298 K": -19, "600 K": -155, "1000 K": -393}, "vibrational_entropy_J_per_K_mol_atoms": {"50 K": 5.6, "100 K": 13.9, "200 K": 26.0, "298 K": 34.4, "600 K": 50.7, "1000 K": 63.1}, "isochoric_heat_capacity_J_per_K_mol_atoms": {"50 K": 9.0, "100 K": 14.8, "200 K": 19.9, "298 K": 22.1, "600 K": 24.1, "1000 K": 24.6}, "isochoric_specific_heat_at_298_K_J_per_g_K": 0.429, "mean_on_site_force_constant_N_per_m": {"Rb": 34, "Hf": 511, "F": 112}, "rms_displacement_along_one_axis_at_298_K_Å": {"Rb": 0.141, "Hf": 0.11, "F": 0.167}, "rms_displacement_along_one_axis_at_0_K_Å": {"Rb": 0.053, "Hf": 0.036, "F": 0.076}, "rms_displacement_by_axis_at_298_K_Å": {"Rb": {"c": 0.147, "perpendicular to c": 0.138}, "Hf": {"c": 0.117, "perpendicular to c": 0.106}, "F": {"c": 0.168, "perpendicular to c": 0.167}}}, "ground_state": {"method": "r²SCAN", "program": "dft", "energy_above_hull_meV_per_atom": 0, "magnetic_order": "none"}, "notes_on_the_results": {"notes": ["The optical frequencies at Γ are without the shift of the longitudinal modes, which takes none above the highest.", "The zone's boundary is listed only where a wave doubles the cell. The softest mode there has 50% of its kinetic energy on Hf, 27% on F and 23% on Rb, and moves the atoms mostly perpendicular to c."]}, "run_times": {"this_property": ["r²SCAN single point, 9 runs (9 atoms, 128 k-points): 10 to 24 s each on 4 vCPUs (AMD EPYC), summing to 3.1 min.", "r²SCAN single point, 34 runs: from 10 s (18 atoms, 64 k-points) to 30 s (36 atoms, 32 k-points) on 16 vCPUs (AMD EPYC), summing to 10 min.", "r²SCAN DFPT permittivity and Born charges with their ground state (9 atoms, 80 k-points, further k-points of its own for the field's response): 17 s on 4 vCPUs (AMD EPYC).", "phonopy, phonon spectrum and thermal properties from given force constants (9 atoms): 3 s on 4 vCPUs (Intel Xeon).", "phonopy, phonon density of states from given force constants (9 atoms): 2 s on 4 vCPUs (Intel Xeon).", "phonopy, phonon dispersion from given force constants (9 atoms): 1 s on 4 vCPUs (Intel Xeon).", "Together these used 2.9 vCPU-hours."]}}